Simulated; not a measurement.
{"formula": "YRhAu2", "space_group": "I4/mmm", "property": "plasma frequency and Fermi velocity", "method": {"name": "r²SCAN", "program": "The DFT code and BoltzTraP2 26.3.1", "known_error": "In our tests on 28 metals, its plasma frequencies missed the measured ones by 13% in the median and were mostly too high, most of all in the magnets Fe and FeSn, at 1.7 and 2.6 times the measured."}, "notes": ["BoltzTraP2 interpolated the bands from 278 irreducible k-points. The sums over the Fermi surface are at 300 K, without spin–orbit coupling. The plasma frequency is Drude's, unscreened. All electrons are taken to have one mean free path λ, which isn't calculated. Correlations that make electrons heavier are left out."], "structure": {"cell": {"a": 4.008, "c": 9.047}, "sites": [["Y", "2a", 0, 0, 0], ["Rh", "2b", 0, 0, 0.5], ["Au", "4d", 0, 0.5, 0.25]], "relaxed_in": "r²SCAN", "starting_structure": "a calculated one from the Alexandria database"}, "values": {"plasma_frequency_eV": 3.7, "rms_fermi_velocity_1e5_m_per_s": 5.71, "resistivity_times_mean_free_path_1e-16_ohm_m2": 22.2, "lowest_plasma_frequency_eV": 3.36, "highest_plasma_frequency_eV": 4.32, "resistivity_times_mean_free_path_along_best_axis_1e-16_ohm_m2": 16.5, "resistivity_times_mean_free_path_along_worst_axis_1e-16_ohm_m2": 26.8}, "ground_state": {"method": "r²SCAN", "program": "dft", "energy_above_hull_meV_per_atom": 20, "magnetic_order": "none"}, "notes_on_the_results": {"notes": ["The plasma frequency is 3.36 eV in the ab plane and 4.32 along c, with a root mean square of 3.70. On their own k-mesh, these sums have 0.29 states per eV and atom at the Fermi level.", "The resistivity times λ is 26.8 × 10⁻¹⁶ Ω m² in the ab plane and 16.5 along c, with a harmonic mean of 22.2."]}, "run_times": {"this_property": ["r²SCAN single point with band energies, 3 runs (4 atoms, 600 k-points): from 7 s (bands at 100 k-points) to 12 s (bands at 320 k-points) on 4 vCPUs (AMD EPYC), summing to 28 s.", "BoltzTraP2, band interpolation and Boltzmann transport, 2 runs (4 atoms, 3 bands): 10 s (100 irreducible k-points) and 12 s (278 irreducible k-points) on 4 vCPUs (AMD EPYC).", "Together these used 3.3 vCPU-minutes."]}}